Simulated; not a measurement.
{"series": "Short-range repulsion between V and another atom", "what_changes": "the other atom's element", "about": "These values are gathered from the members' own records, and the series may have further members that aren't given here. A pair of members is compared in the methods that have both. The methods disagree on it if two put it in opposite orders, each by more than any stated margin, and it's otherwise too close to tell if one is within that margin. Signs are counted likewise. A percentage is null where the mean size is within the margin. Agreement between methods doesn't show that they're right.", "quantities": [{"quantity": "the closest approach at 10 eV, in Å", "methods_and_checks": [{"for": ["H", "He", "Li", "Be", "B", "C", "N", "O", "F", "Ne", "Na", "Mg", "Al", "Si", "P", "S", "Cl", "Ar", "K", "Ca", "Ti", "V", "Cr", "Mn", "Fe", "Co", "Ni", "Cu", "Zn", "Ga", "Ge", "As", "Se", "Br", "Kr", "Rb", "Sr", "Y", "Zr", "Nb", "Ru", "Rh", "Pd", "Ag", "Cd", "In", "Sb", "Te", "I", "Xe", "Cs", "Ba", "La", "Lu", "Hf", "Ta", "W", "Re", "Os", "Ir", "Pt", "Au", "Hg", "Tl", "Pb", "Bi"], "about": "All-electron calculations in PySCF, spin-unrestricted, with scalar relativity (spin-free X2C), Gaussian nuclei, density fitting and no spin–orbit coupling. The basis is Dyall's uncontracted all-electron triple-zeta one, to which we added even-tempered diffuse functions, and d and f functions in its gaps. It has no counterpoise correction. Of the functionals, r²SCAN is the main one, and only ωB97M-V has a term for dispersion. At each distance r²SCAN searched the spins and the numbers of filled σ, π, δ and φ orbitals, in the like double-zeta basis, with real orbitals and the symmetry C2v. It moved one electron at a time, tried the neighbouring distances' configurations and orbitals, and tried opposite spins on the two atoms. The other methods ranked up to twelve of its configurations within 2 eV of its lowest, in that basis. Its own lowest few and each of theirs were then run in the triple-zeta basis, where each method gives its lowest. They all start from r²SCAN's orbitals, so they can miss a state that it puts higher or lacks, as where Hartree–Fock would part the two spins further, or slide into another of the same symmetry. No solution's stability was tested, so one may be a saddle point, and too high. For each free atom, up to eight within 2 eV were run in every method. A d-block atom was also run from every high-spin filling of its s and d orbitals, and of their hybrids. Under about 100 eV, Hartree–Fock then made a like search of its own for the pair, and gives the lower of its two results. MP2 and CCSD(T) weren't run on that search's states. The turning point of a head-on collision with that energy in the centre-of-mass frame, by interpolating each method's energies. MP2 and CCSD(T) freeze the inner shells of heavy pairs. Hartree–Fock has no correlation, so it's also tallied apart. Pairs of noble gases missed our check against 26 curves of 14 pairs, which were fitted to the scattering of fast beams between 1954 and 1974, and mostly come from one review (Leonas, Sov. Phys. Usp. 15, 266 (1973)). At the middles of those curves, from 0.4 to 78 eV, r²SCAN's closest approach is off by a mean 5.4% (the mark was 5%, the signed mean is +3.7% and the worst 13%), CCSD(T)'s by 5.4% and the ZBL formula's by 9.7%. In its changes between pairs, of a mean 0.61 Å, r²SCAN is off by 21% (the mark was a third), with the right sign in 219 of the 222 over 0.1 Å. Other pairs are unchecked."}, {"for": ["Tc"], "about": "All-electron calculations in PySCF, spin-unrestricted, with scalar relativity (spin-free X2C), Gaussian nuclei, density fitting and no spin–orbit coupling. The basis is Dyall's uncontracted all-electron triple-zeta one, to which we added even-tempered diffuse functions, and d and f functions in its gaps. It has no counterpoise correction. Of the functionals, r²SCAN is the main one, and only ωB97M-V has a term for dispersion. At each distance r²SCAN searched the spins and the numbers of filled σ, π, δ and φ orbitals, in the like double-zeta basis, with real orbitals and the symmetry C2v. It moved one electron at a time, tried the neighbouring distances' configurations and orbitals, and tried opposite spins on the two atoms. The other methods ranked up to twelve of its configurations within 2 eV of its lowest, in that basis. Its own lowest few and each of theirs were then run in the triple-zeta basis, where each method gives its lowest. They all start from r²SCAN's orbitals, so they can miss a state that it puts higher or lacks, as where Hartree–Fock would part the two spins further, or slide into another of the same symmetry. No solution's stability was tested, so one may be a saddle point, and too high. For each free atom, up to eight within 2 eV were run in every method. A d-block atom was also run from every high-spin filling of its s and d orbitals, and of their hybrids. Under about 100 eV, Hartree–Fock then made a like search of its own for the pair, and gives the lower of its two results. MP2 and CCSD(T) weren't run on that search's states. Since r²SCAN doesn't keep Tc's d⁵s², every method, with MP2 and CCSD(T), was also run under about 15 eV from the free atoms' Hartree–Fock orbitals, with Tc in that state and any spins opposed, and gives its lowest result. The turning point of a head-on collision with that energy in the centre-of-mass frame, by interpolating each method's energies. MP2 and CCSD(T) freeze the inner shells of heavy pairs. Hartree–Fock has no correlation, so it's also tallied apart. Pairs of noble gases missed our check against 26 curves of 14 pairs, which were fitted to the scattering of fast beams between 1954 and 1974, and mostly come from one review (Leonas, Sov. Phys. Usp. 15, 266 (1973)). At the middles of those curves, from 0.4 to 78 eV, r²SCAN's closest approach is off by a mean 5.4% (the mark was 5%, the signed mean is +3.7% and the worst 13%), CCSD(T)'s by 5.4% and the ZBL formula's by 9.7%. In its changes between pairs, of a mean 0.61 Å, r²SCAN is off by 21% (the mark was a third), with the right sign in 219 of the 222 over 0.1 Å. Other pairs are unchecked."}], "members": [{"member": "H", "r²SCAN": 0.847, "LDA": 0.836, "PBE0": 0.848, "ωB97M-V": 0.85, "Hartree–Fock": 0.892, "MP2": 0.848, "CCSD(T)": 0.852}, {"member": "He", "r²SCAN": 1.053, "LDA": 1.032, "PBE0": 1.051, "ωB97M-V": 1.049, "Hartree–Fock": 1.082, "MP2": 1.054, "CCSD(T)": 1.054}, {"member": "Li", "r²SCAN": 1.138, "LDA": 1.095, "PBE0": 1.136, "ωB97M-V": 1.122, "Hartree–Fock": 1.195, "MP2": 1.132, "CCSD(T)": 1.129}, {"member": "Be", "r²SCAN": 1.147, "LDA": 1.103, "PBE0": 1.15, "ωB97M-V": 1.145, "Hartree–Fock": 1.254, "MP2": 1.157, "CCSD(T)": 1.161}, {"member": "B", "r²SCAN": 1.091, "LDA": 1.063, "PBE0": 1.093, "ωB97M-V": 1.092, "Hartree–Fock": 1.178, "MP2": 1.084, "CCSD(T)": 1.102}, {"member": "C", "r²SCAN": 1.053, "LDA": 1.025, "PBE0": 1.05, "ωB97M-V": 1.048, "Hartree–Fock": 1.121, "MP2": 1.042, "CCSD(T)": 1.056}, {"member": "N", "r²SCAN": 1.048, "LDA": 1.024, "PBE0": 1.046, "ωB97M-V": 1.046, "Hartree–Fock": 1.111, "MP2": 1.042, "CCSD(T)": 1.053}, {"member": "O", "r²SCAN": 1.062, "LDA": 1.037, "PBE0": 1.062, "ωB97M-V": 1.064, "Hartree–Fock": 1.118, "MP2": 1.058, "CCSD(T)": 1.068}, {"member": "F", "r²SCAN": 1.148, "LDA": 1.119, "PBE0": 1.146, "ωB97M-V": 1.145, "Hartree–Fock": 1.195, "MP2": 1.141, "CCSD(T)": 1.147}, {"member": "Ne", "r²SCAN": 1.346, "LDA": 1.321, "PBE0": 1.347, "ωB97M-V": 1.343, "Hartree–Fock": 1.373, "MP2": 1.349, "CCSD(T)": 1.347}, {"member": "Na", "r²SCAN": 1.404, "LDA": 1.376, "PBE0": 1.405, "ωB97M-V": 1.403, "Hartree–Fock": 1.45, "MP2": 1.406, "CCSD(T)": 1.404}, {"member": "Mg", "r²SCAN": 1.466, "LDA": 1.441, "PBE0": 1.476, "ωB97M-V": 1.482, "Hartree–Fock": 1.538, "MP2": 1.473, "CCSD(T)": 1.485}, {"member": "Al", "r²SCAN": 1.436, "LDA": 1.402, "PBE0": 1.445, "ωB97M-V": 1.442, "Hartree–Fock": 1.519, "MP2": 1.417, "CCSD(T)": 1.444}, {"member": "Si", "r²SCAN": 1.389, "LDA": 1.36, "PBE0": 1.395, "ωB97M-V": 1.396, "Hartree–Fock": 1.476, "MP2": 1.402, "CCSD(T)": 1.4}, {"member": "P", "r²SCAN": 1.385, "LDA": 1.352, "PBE0": 1.391, "ωB97M-V": 1.387, "Hartree–Fock": 1.49, "MP2": 1.384, "CCSD(T)": 1.394}, {"member": "S", "r²SCAN": 1.371, "LDA": 1.34, "PBE0": 1.374, "ωB97M-V": 1.371, "Hartree–Fock": 1.459, "MP2": 1.361, "CCSD(T)": 1.373}, {"member": "Cl", "r²SCAN": 1.408, "LDA": 1.372, "PBE0": 1.409, "ωB97M-V": 1.407, "Hartree–Fock": 1.485, "MP2": 1.399, "CCSD(T)": 1.41}, {"member": "Ar", "r²SCAN": 1.54, "LDA": 1.502, "PBE0": 1.544, "ωB97M-V": 1.546, "Hartree–Fock": 1.618, "MP2": 1.542, "CCSD(T)": 1.552}, {"member": "K", "r²SCAN": 1.516, "LDA": 1.47, "PBE0": 1.521, "ωB97M-V": 1.524, "Hartree–Fock": 1.632, "MP2": 1.521, "CCSD(T)": 1.535}, {"member": "Ca", "r²SCAN": 1.457, "LDA": 1.412, "PBE0": 1.47, "ωB97M-V": 1.482, "Hartree–Fock": 1.603, "MP2": 1.461, "CCSD(T)": 1.496}, {"member": "Ti", "r²SCAN": 1.289, "LDA": 1.243, "PBE0": 1.295, "ωB97M-V": 1.303, "Hartree–Fock": 1.489, "MP2": 1.244, "CCSD(T)": 1.303}, {"member": "V", "r²SCAN": 1.247, "LDA": 1.202, "PBE0": 1.255, "ωB97M-V": 1.258, "Hartree–Fock": 1.463, "MP2": 1.174, "CCSD(T)": 1.25}, {"member": "Cr", "r²SCAN": 1.229, "LDA": 1.185, "PBE0": 1.24, "ωB97M-V": 1.241, "Hartree–Fock": 1.464, "MP2": 1.152, "CCSD(T)": 1.227}, {"member": "Mn", "r²SCAN": 1.216, "LDA": 1.173, "PBE0": 1.234, "ωB97M-V": 1.24, "Hartree–Fock": 1.498, "MP2": 1.141, "CCSD(T)": 1.227}, {"member": "Fe", "r²SCAN": 1.226, "LDA": 1.185, "PBE0": 1.243, "ωB97M-V": 1.248, "Hartree–Fock": 1.484, "MP2": 1.137, "CCSD(T)": 1.241}, {"member": "Co", "r²SCAN": 1.254, "LDA": 1.214, "PBE0": 1.269, "ωB97M-V": 1.277, "Hartree–Fock": 1.521, "MP2": 1.194, "CCSD(T)": 1.265}, {"member": "Ni", "r²SCAN": 1.305, "LDA": 1.268, "PBE0": 1.319, "ωB97M-V": 1.325, "Hartree–Fock": 1.536, "MP2": 1.257, "CCSD(T)": 1.31}, {"member": "Cu", "r²SCAN": 1.394, "LDA": 1.363, "PBE0": 1.411, "ωB97M-V": 1.413, "Hartree–Fock": 1.515, "MP2": 1.401, "CCSD(T)": 1.41}, {"member": "Zn", "r²SCAN": 1.509, "LDA": 1.479, "PBE0": 1.525, "ωB97M-V": 1.531, "Hartree–Fock": 1.597, "MP2": 1.509, "CCSD(T)": 1.532}, {"member": "Ga", "r²SCAN": 1.509, "LDA": 1.476, "PBE0": 1.523, "ωB97M-V": 1.524, "Hartree–Fock": 1.589, "MP2": 1.509, "CCSD(T)": 1.524}, {"member": "Ge", "r²SCAN": 1.482, "LDA": 1.453, "PBE0": 1.492, "ωB97M-V": 1.496, "Hartree–Fock": 1.571, "MP2": 1.485, "CCSD(T)": 1.494}, {"member": "As", "r²SCAN": 1.49, "LDA": 1.457, "PBE0": 1.498, "ωB97M-V": 1.502, "Hartree–Fock": 1.594, "MP2": 1.486, "CCSD(T)": 1.501}, {"member": "Se", "r²SCAN": 1.483, "LDA": 1.451, "PBE0": 1.488, "ωB97M-V": 1.491, "Hartree–Fock": 1.571, "MP2": 1.477, "CCSD(T)": 1.489}, {"member": "Br", "r²SCAN": 1.525, "LDA": 1.489, "PBE0": 1.527, "ωB97M-V": 1.526, "Hartree–Fock": 1.597, "MP2": 1.515, "CCSD(T)": 1.527}, {"member": "Kr", "r²SCAN": 1.645, "LDA": 1.609, "PBE0": 1.648, "ωB97M-V": 1.651, "Hartree–Fock": 1.725, "MP2": 1.641, "CCSD(T)": 1.656}, {"member": "Rb", "r²SCAN": 1.626, "LDA": 1.582, "PBE0": 1.629, "ωB97M-V": 1.631, "Hartree–Fock": 1.736, "MP2": 1.623, "CCSD(T)": 1.638}, {"member": "Sr", "r²SCAN": 1.586, "LDA": 1.545, "PBE0": 1.596, "ωB97M-V": 1.61, "Hartree–Fock": 1.713, "MP2": 1.584, "CCSD(T)": 1.614}, {"member": "Y", "r²SCAN": 1.487, "LDA": 1.446, "PBE0": 1.493, "ωB97M-V": 1.501, "Hartree–Fock": 1.643, "MP2": 1.449, "CCSD(T)": 1.501}, {"member": "Zr", "r²SCAN": 1.423, "LDA": 1.378, "PBE0": 1.423, "ωB97M-V": 1.431, "Hartree–Fock": 1.573, "MP2": 1.365, "CCSD(T)": 1.427}, {"member": "Nb", "r²SCAN": 1.376, "LDA": 1.333, "PBE0": 1.378, "ωB97M-V": 1.378, "Hartree–Fock": 1.537, "MP2": 1.313, "CCSD(T)": 1.368}, {"member": "Tc", "r²SCAN": 1.33, "LDA": 1.293, "PBE0": 1.334, "ωB97M-V": 1.339, "Hartree–Fock": 1.502, "MP2": 1.286, "CCSD(T)": 1.332}, {"member": "Ru", "r²SCAN": 1.347, "LDA": 1.311, "PBE0": 1.353, "ωB97M-V": 1.354, "Hartree–Fock": 1.485, "MP2": 1.297, "CCSD(T)": 1.346}, {"member": "Rh", "r²SCAN": 1.381, "LDA": 1.344, "PBE0": 1.385, "ωB97M-V": 1.389, "Hartree–Fock": 1.495, "MP2": 1.343, "CCSD(T)": 1.381}, {"member": "Pd", "r²SCAN": 1.45, "LDA": 1.419, "PBE0": 1.461, "ωB97M-V": 1.472, "Hartree–Fock": 1.556, "MP2": 1.428, "CCSD(T)": 1.453}, {"member": "Ag", "r²SCAN": 1.568, "LDA": 1.532, "PBE0": 1.58, "ωB97M-V": 1.586, "Hartree–Fock": 1.659, "MP2": 1.569, "CCSD(T)": 1.578}, {"member": "Cd", "r²SCAN": 1.659, "LDA": 1.625, "PBE0": 1.67, "ωB97M-V": 1.678, "Hartree–Fock": 1.741, "MP2": 1.668, "CCSD(T)": 1.678}, {"member": "In", "r²SCAN": 1.664, "LDA": 1.63, "PBE0": 1.673, "ωB97M-V": 1.68, "Hartree–Fock": 1.741, "MP2": 1.665, "CCSD(T)": 1.679}, {"member": "Sb", "r²SCAN": 1.649, "LDA": 1.611, "PBE0": 1.655, "ωB97M-V": 1.66, "Hartree–Fock": 1.755, "MP2": 1.65, "CCSD(T)": 1.657}, {"member": "Te", "r²SCAN": 1.641, "LDA": 1.605, "PBE0": 1.644, "ωB97M-V": 1.649, "Hartree–Fock": 1.73, "MP2": 1.633, "CCSD(T)": 1.645}, {"member": "I", "r²SCAN": 1.67, "LDA": 1.636, "PBE0": 1.672, "ωB97M-V": 1.677, "Hartree–Fock": 1.741, "MP2": 1.662, "CCSD(T)": 1.675}, {"member": "Xe", "r²SCAN": 1.764, "LDA": 1.725, "PBE0": 1.767, "ωB97M-V": 1.775, "Hartree–Fock": 1.852, "MP2": 1.754, "CCSD(T)": 1.778}, {"member": "Cs", "r²SCAN": 1.724, "LDA": 1.679, "PBE0": 1.727, "ωB97M-V": 1.73, "Hartree–Fock": 1.845, "MP2": 1.723, "CCSD(T)": 1.738}, {"member": "Ba", "r²SCAN": 1.657, "LDA": 1.615, "PBE0": 1.668, "ωB97M-V": 1.678, "Hartree–Fock": 1.794, "MP2": 1.659, "CCSD(T)": 1.689}, {"member": "La", "r²SCAN": 1.545, "LDA": 1.501, "PBE0": 1.554, "ωB97M-V": 1.557, "Hartree–Fock": 1.726, "MP2": 1.519, "CCSD(T)": 1.572}, {"member": "Lu", "r²SCAN": 1.494, "LDA": 1.454, "PBE0": 1.511, "ωB97M-V": 1.518, "Hartree–Fock": 1.646, "MP2": 1.447, "CCSD(T)": 1.509}, {"member": "Hf", "r²SCAN": 1.455, "LDA": 1.416, "PBE0": 1.465, "ωB97M-V": 1.473, "Hartree–Fock": 1.613, "MP2": 1.393, "CCSD(T)": 1.461}, {"member": "Ta", "r²SCAN": 1.417, "LDA": 1.377, "PBE0": 1.425, "ωB97M-V": 1.434, "Hartree–Fock": 1.578, "MP2": 1.351, "CCSD(T)": 1.419}, {"member": "W", "r²SCAN": 1.396, "LDA": 1.355, "PBE0": 1.403, "ωB97M-V": 1.404, "Hartree–Fock": 1.574, "MP2": 1.335, "CCSD(T)": 1.39}, {"member": "Re", "r²SCAN": 1.384, "LDA": 1.348, "PBE0": 1.393, "ωB97M-V": 1.402, "Hartree–Fock": 1.567, "MP2": 1.327, "CCSD(T)": 1.384}, {"member": "Os", "r²SCAN": 1.391, "LDA": 1.357, "PBE0": 1.399, "ωB97M-V": 1.407, "Hartree–Fock": 1.543, "MP2": 1.338, "CCSD(T)": 1.39}, {"member": "Ir", "r²SCAN": 1.417, "LDA": 1.385, "PBE0": 1.424, "ωB97M-V": 1.43, "Hartree–Fock": 1.544, "MP2": 1.379, "CCSD(T)": 1.419}, {"member": "Pt", "r²SCAN": 1.467, "LDA": 1.436, "PBE0": 1.475, "ωB97M-V": 1.482, "Hartree–Fock": 1.573, "MP2": 1.437, "CCSD(T)": 1.468}, {"member": "Au", "r²SCAN": 1.575, "LDA": 1.543, "PBE0": 1.588, "ωB97M-V": 1.598, "Hartree–Fock": 1.67, "MP2": 1.567, "CCSD(T)": 1.585}, {"member": "Hg", "r²SCAN": 1.697, "LDA": 1.662, "PBE0": 1.708, "ωB97M-V": 1.718, "Hartree–Fock": 1.784, "MP2": 1.709, "CCSD(T)": 1.722}, {"member": "Tl", "r²SCAN": 1.709, "LDA": 1.676, "PBE0": 1.718, "ωB97M-V": 1.726, "Hartree–Fock": 1.784, "MP2": 1.717, "CCSD(T)": 1.728}, {"member": "Pb", "r²SCAN": 1.706, "LDA": 1.667, "PBE0": 1.714, "ωB97M-V": 1.719, "Hartree–Fock": 1.79, "MP2": 1.723, "CCSD(T)": 1.714}, {"member": "Bi", "r²SCAN": 1.711, "LDA": 1.671, "PBE0": 1.716, "ωB97M-V": 1.722, "Hartree–Fock": 1.816, "MP2": 1.708, "CCSD(T)": 1.72}], "agreement": {"margin": 0.005, "all methods but Hartree–Fock": {"on_each_member's_sign": {"agree": 67, "disagree": 0}, "on_each_pair's_order": {"agree": 2080, "disagree": 72, "too_close_to_tell": 59}}, "all methods": {"on_each_member's_sign": {"agree": 67, "disagree": 0}, "on_each_pair's_order": {"agree": 1915, "disagree": 214, "too_close_to_tell": 82}}, "LDA against r²SCAN": {"on_each_member's_sign": {"agree": 67, "disagree": 0}, "on_each_pair's_order": {"agree": 2153, "disagree": 4, "too_close_to_tell": 54}, "mean_difference": -0.0356, "mean_absolute_difference_as_percent_of_the_mean_size": 2.5, "mean_absolute_difference_in_changes_between_members_as_percent_of_their_mean_size": 3.4}, "PBE0 against r²SCAN": {"on_each_member's_sign": {"agree": 67, "disagree": 0}, "on_each_pair's_order": {"agree": 2160, "disagree": 1, "too_close_to_tell": 50}, "mean_difference": 0.00676, "mean_absolute_difference_as_percent_of_the_mean_size": 0.5, "mean_absolute_difference_in_changes_between_members_as_percent_of_their_mean_size": 2.7}, "ωB97M-V against r²SCAN": {"on_each_member's_sign": {"agree": 67, "disagree": 0}, "on_each_pair's_order": {"agree": 2146, "disagree": 3, "too_close_to_tell": 62}, "mean_difference": 0.0105, "mean_absolute_difference_as_percent_of_the_mean_size": 0.8, "mean_absolute_difference_in_changes_between_members_as_percent_of_their_mean_size": 4.6}, "MP2 against r²SCAN": {"on_each_member's_sign": {"agree": 67, "disagree": 0}, "on_each_pair's_order": {"agree": 2105, "disagree": 45, "too_close_to_tell": 61}, "mean_difference": -0.0188, "mean_absolute_difference_as_percent_of_the_mean_size": 1.5, "mean_absolute_difference_in_changes_between_members_as_percent_of_their_mean_size": 13.4}, "CCSD(T) against r²SCAN": {"on_each_member's_sign": {"agree": 67, "disagree": 0}, "on_each_pair's_order": {"agree": 2150, "disagree": 9, "too_close_to_tell": 52}, "mean_difference": 0.00899, "mean_absolute_difference_as_percent_of_the_mean_size": 0.7, "mean_absolute_difference_in_changes_between_members_as_percent_of_their_mean_size": 4.6}, "Hartree–Fock against r²SCAN": {"on_each_member's_sign": {"agree": 67, "disagree": 0}, "on_each_pair's_order": {"agree": 1983, "disagree": 139, "too_close_to_tell": 89}, "mean_difference": 0.117, "mean_absolute_difference_as_percent_of_the_mean_size": 8.2, "mean_absolute_difference_in_changes_between_members_as_percent_of_their_mean_size": 27.7}}}, {"quantity": "the closest approach at 100 eV, in Å", "methods_and_checks": [{"for": ["H", "He", "Li", "Be", "B", "C", "N", "O", "F", "Ne", "Na", "Mg", "Al", "Si", "P", "S", "Cl", "Ar", "K", "Ca", "Ti", "V", "Cr", "Mn", "Fe", "Co", "Ni", "Cu", "Zn", "Ga", "Ge", "As", "Se", "Br", "Kr", "Rb", "Sr", "Y", "Zr", "Nb", "Ru", "Rh", "Pd", "Ag", "Cd", "In", "Sb", "Te", "I", "Xe", "Cs", "Ba", "La", "Lu", "Hf", "Ta", "W", "Re", "Os", "Ir", "Pt", "Au", "Hg", "Tl", "Pb", "Bi"], "about": "All-electron calculations in PySCF, spin-unrestricted, with scalar relativity (spin-free X2C), Gaussian nuclei, density fitting and no spin–orbit coupling. The basis is Dyall's uncontracted all-electron triple-zeta one, to which we added even-tempered diffuse functions, and d and f functions in its gaps. It has no counterpoise correction. Of the functionals, r²SCAN is the main one, and only ωB97M-V has a term for dispersion. At each distance r²SCAN searched the spins and the numbers of filled σ, π, δ and φ orbitals, in the like double-zeta basis, with real orbitals and the symmetry C2v. It moved one electron at a time, tried the neighbouring distances' configurations and orbitals, and tried opposite spins on the two atoms. The other methods ranked up to twelve of its configurations within 2 eV of its lowest, in that basis. Its own lowest few and each of theirs were then run in the triple-zeta basis, where each method gives its lowest. They all start from r²SCAN's orbitals, so they can miss a state that it puts higher or lacks, as where Hartree–Fock would part the two spins further, or slide into another of the same symmetry. No solution's stability was tested, so one may be a saddle point, and too high. For each free atom, up to eight within 2 eV were run in every method. A d-block atom was also run from every high-spin filling of its s and d orbitals, and of their hybrids. Under about 100 eV, Hartree–Fock then made a like search of its own for the pair, and gives the lower of its two results. MP2 and CCSD(T) weren't run on that search's states. The turning point of a head-on collision with that energy in the centre-of-mass frame, by interpolating each method's energies. MP2 and CCSD(T) freeze the inner shells of heavy pairs. Hartree–Fock has no correlation, so it's also tallied apart. Pairs of noble gases missed our check against 26 curves of 14 pairs, which were fitted to the scattering of fast beams between 1954 and 1974, and mostly come from one review (Leonas, Sov. Phys. Usp. 15, 266 (1973)). At the middles of those curves, from 0.4 to 78 eV, r²SCAN's closest approach is off by a mean 5.4% (the mark was 5%, the signed mean is +3.7% and the worst 13%), CCSD(T)'s by 5.4% and the ZBL formula's by 9.7%. In its changes between pairs, of a mean 0.61 Å, r²SCAN is off by 21% (the mark was a third), with the right sign in 219 of the 222 over 0.1 Å. Other pairs are unchecked."}, {"for": ["Tc"], "about": "All-electron calculations in PySCF, spin-unrestricted, with scalar relativity (spin-free X2C), Gaussian nuclei, density fitting and no spin–orbit coupling. The basis is Dyall's uncontracted all-electron triple-zeta one, to which we added even-tempered diffuse functions, and d and f functions in its gaps. It has no counterpoise correction. Of the functionals, r²SCAN is the main one, and only ωB97M-V has a term for dispersion. At each distance r²SCAN searched the spins and the numbers of filled σ, π, δ and φ orbitals, in the like double-zeta basis, with real orbitals and the symmetry C2v. It moved one electron at a time, tried the neighbouring distances' configurations and orbitals, and tried opposite spins on the two atoms. The other methods ranked up to twelve of its configurations within 2 eV of its lowest, in that basis. Its own lowest few and each of theirs were then run in the triple-zeta basis, where each method gives its lowest. They all start from r²SCAN's orbitals, so they can miss a state that it puts higher or lacks, as where Hartree–Fock would part the two spins further, or slide into another of the same symmetry. No solution's stability was tested, so one may be a saddle point, and too high. For each free atom, up to eight within 2 eV were run in every method. A d-block atom was also run from every high-spin filling of its s and d orbitals, and of their hybrids. Under about 100 eV, Hartree–Fock then made a like search of its own for the pair, and gives the lower of its two results. MP2 and CCSD(T) weren't run on that search's states. Since r²SCAN doesn't keep Tc's d⁵s², every method, with MP2 and CCSD(T), was also run under about 15 eV from the free atoms' Hartree–Fock orbitals, with Tc in that state and any spins opposed, and gives its lowest result. The turning point of a head-on collision with that energy in the centre-of-mass frame, by interpolating each method's energies. MP2 and CCSD(T) freeze the inner shells of heavy pairs. Hartree–Fock has no correlation, so it's also tallied apart. Pairs of noble gases missed our check against 26 curves of 14 pairs, which were fitted to the scattering of fast beams between 1954 and 1974, and mostly come from one review (Leonas, Sov. Phys. Usp. 15, 266 (1973)). At the middles of those curves, from 0.4 to 78 eV, r²SCAN's closest approach is off by a mean 5.4% (the mark was 5%, the signed mean is +3.7% and the worst 13%), CCSD(T)'s by 5.4% and the ZBL formula's by 9.7%. In its changes between pairs, of a mean 0.61 Å, r²SCAN is off by 21% (the mark was a third), with the right sign in 219 of the 222 over 0.1 Å. Other pairs are unchecked."}], "members": [{"member": "H", "r²SCAN": 0.436, "LDA": 0.435, "PBE0": 0.435, "ωB97M-V": 0.435, "Hartree–Fock": 0.438, "MP2": 0.435, "CCSD(T)": 0.436}, {"member": "He", "r²SCAN": 0.546, "LDA": 0.542, "PBE0": 0.545, "ωB97M-V": 0.545, "Hartree–Fock": 0.548, "MP2": 0.544, "CCSD(T)": 0.545}, {"member": "Li", "r²SCAN": 0.622, "LDA": 0.616, "PBE0": 0.621, "ωB97M-V": 0.621, "Hartree–Fock": 0.63, "MP2": 0.621, "CCSD(T)": 0.621}, {"member": "Be", "r²SCAN": 0.672, "LDA": 0.666, "PBE0": 0.672, "ωB97M-V": 0.672, "Hartree–Fock": 0.68, "MP2": 0.672, "CCSD(T)": 0.673}, {"member": "B", "r²SCAN": 0.692, "LDA": 0.686, "PBE0": 0.692, "ωB97M-V": 0.692, "Hartree–Fock": 0.699, "MP2": 0.692, "CCSD(T)": 0.694}, {"member": "C", "r²SCAN": 0.704, "LDA": 0.699, "PBE0": 0.704, "ωB97M-V": 0.705, "Hartree–Fock": 0.711, "MP2": 0.704, "CCSD(T)": 0.706}, {"member": "N", "r²SCAN": 0.716, "LDA": 0.711, "PBE0": 0.715, "ωB97M-V": 0.716, "Hartree–Fock": 0.722, "MP2": 0.715, "CCSD(T)": 0.717}, {"member": "O", "r²SCAN": 0.726, "LDA": 0.721, "PBE0": 0.725, "ωB97M-V": 0.726, "Hartree–Fock": 0.732, "MP2": 0.725, "CCSD(T)": 0.727}, {"member": "F", "r²SCAN": 0.753, "LDA": 0.747, "PBE0": 0.752, "ωB97M-V": 0.753, "Hartree–Fock": 0.758, "MP2": 0.752, "CCSD(T)": 0.754}, {"member": "Ne", "r²SCAN": 0.811, "LDA": 0.804, "PBE0": 0.81, "ωB97M-V": 0.81, "Hartree–Fock": 0.817, "MP2": 0.81, "CCSD(T)": 0.81}, {"member": "Na", "r²SCAN": 0.862, "LDA": 0.853, "PBE0": 0.861, "ωB97M-V": 0.861, "Hartree–Fock": 0.874, "MP2": 0.86, "CCSD(T)": 0.861}, {"member": "Mg", "r²SCAN": 0.899, "LDA": 0.892, "PBE0": 0.899, "ωB97M-V": 0.9, "Hartree–Fock": 0.906, "MP2": 0.899, "CCSD(T)": 0.901}, {"member": "Al", "r²SCAN": 0.913, "LDA": 0.907, "PBE0": 0.913, "ωB97M-V": 0.914, "Hartree–Fock": 0.919, "MP2": 0.913, "CCSD(T)": 0.915}, {"member": "Si", "r²SCAN": 0.915, "LDA": 0.909, "PBE0": 0.915, "ωB97M-V": 0.916, "Hartree–Fock": 0.925, "MP2": 0.916, "CCSD(T)": 0.917}, {"member": "P", "r²SCAN": 0.915, "LDA": 0.909, "PBE0": 0.915, "ωB97M-V": 0.916, "Hartree–Fock": 0.926, "MP2": 0.914, "CCSD(T)": 0.917}, {"member": "S", "r²SCAN": 0.914, "LDA": 0.908, "PBE0": 0.915, "ωB97M-V": 0.915, "Hartree–Fock": 0.925, "MP2": 0.912, "CCSD(T)": 0.916}, {"member": "Cl", "r²SCAN": 0.921, "LDA": 0.913, "PBE0": 0.921, "ωB97M-V": 0.922, "Hartree–Fock": 0.934, "MP2": 0.916, "CCSD(T)": 0.922}, {"member": "Ar", "r²SCAN": 0.939, "LDA": 0.93, "PBE0": 0.939, "ωB97M-V": 0.941, "Hartree–Fock": 0.956, "MP2": 0.936, "CCSD(T)": 0.941}, {"member": "K", "r²SCAN": 0.94, "LDA": 0.93, "PBE0": 0.94, "ωB97M-V": 0.942, "Hartree–Fock": 0.959, "MP2": 0.937, "CCSD(T)": 0.944}, {"member": "Ca", "r²SCAN": 0.929, "LDA": 0.92, "PBE0": 0.93, "ωB97M-V": 0.931, "Hartree–Fock": 0.95, "MP2": 0.928, "CCSD(T)": 0.934}, {"member": "Ti", "r²SCAN": 0.894, "LDA": 0.885, "PBE0": 0.894, "ωB97M-V": 0.895, "Hartree–Fock": 0.913, "MP2": 0.89, "CCSD(T)": 0.897}, {"member": "V", "r²SCAN": 0.878, "LDA": 0.87, "PBE0": 0.878, "ωB97M-V": 0.879, "Hartree–Fock": 0.896, "MP2": 0.871, "CCSD(T)": 0.879}, {"member": "Cr", "r²SCAN": 0.872, "LDA": 0.864, "PBE0": 0.872, "ωB97M-V": 0.873, "Hartree–Fock": 0.888, "MP2": 0.866, "CCSD(T)": 0.873}, {"member": "Mn", "r²SCAN": 0.87, "LDA": 0.862, "PBE0": 0.87, "ωB97M-V": 0.871, "Hartree–Fock": 0.888, "MP2": 0.864, "CCSD(T)": 0.872}, {"member": "Fe", "r²SCAN": 0.875, "LDA": 0.868, "PBE0": 0.876, "ωB97M-V": 0.877, "Hartree–Fock": 0.892, "MP2": 0.869, "CCSD(T)": 0.877}, {"member": "Co", "r²SCAN": 0.889, "LDA": 0.883, "PBE0": 0.89, "ωB97M-V": 0.891, "Hartree–Fock": 0.905, "MP2": 0.884, "CCSD(T)": 0.891}, {"member": "Ni", "r²SCAN": 0.907, "LDA": 0.901, "PBE0": 0.907, "ωB97M-V": 0.909, "Hartree–Fock": 0.92, "MP2": 0.905, "CCSD(T)": 0.908}, {"member": "Cu", "r²SCAN": 0.933, "LDA": 0.929, "PBE0": 0.934, "ωB97M-V": 0.935, "Hartree–Fock": 0.942, "MP2": 0.933, "CCSD(T)": 0.935}, {"member": "Zn", "r²SCAN": 0.967, "LDA": 0.962, "PBE0": 0.968, "ωB97M-V": 0.969, "Hartree–Fock": 0.978, "MP2": 0.967, "CCSD(T)": 0.97}, {"member": "Ga", "r²SCAN": 0.987, "LDA": 0.981, "PBE0": 0.989, "ωB97M-V": 0.99, "Hartree–Fock": 1.002, "MP2": 0.987, "CCSD(T)": 0.991}, {"member": "Ge", "r²SCAN": 1.0, "LDA": 0.993, "PBE0": 1.002, "ωB97M-V": 1.002, "Hartree–Fock": 1.015, "MP2": 1.002, "CCSD(T)": 1.004}, {"member": "As", "r²SCAN": 1.013, "LDA": 1.005, "PBE0": 1.014, "ωB97M-V": 1.014, "Hartree–Fock": 1.028, "MP2": 1.01, "CCSD(T)": 1.015}, {"member": "Se", "r²SCAN": 1.022, "LDA": 1.014, "PBE0": 1.023, "ωB97M-V": 1.024, "Hartree–Fock": 1.034, "MP2": 1.019, "CCSD(T)": 1.024}, {"member": "Br", "r²SCAN": 1.035, "LDA": 1.028, "PBE0": 1.036, "ωB97M-V": 1.037, "Hartree–Fock": 1.046, "MP2": 1.031, "CCSD(T)": 1.036}, {"member": "Kr", "r²SCAN": 1.056, "LDA": 1.048, "PBE0": 1.056, "ωB97M-V": 1.058, "Hartree–Fock": 1.068, "MP2": 1.054, "CCSD(T)": 1.057}, {"member": "Rb", "r²SCAN": 1.057, "LDA": 1.049, "PBE0": 1.057, "ωB97M-V": 1.058, "Hartree–Fock": 1.072, "MP2": 1.054, "CCSD(T)": 1.059}, {"member": "Sr", "r²SCAN": 1.048, "LDA": 1.041, "PBE0": 1.049, "ωB97M-V": 1.051, "Hartree–Fock": 1.066, "MP2": 1.046, "CCSD(T)": 1.052}, {"member": "Y", "r²SCAN": 1.032, "LDA": 1.025, "PBE0": 1.032, "ωB97M-V": 1.034, "Hartree–Fock": 1.049, "MP2": 1.028, "CCSD(T)": 1.035}, {"member": "Zr", "r²SCAN": 1.015, "LDA": 1.007, "PBE0": 1.015, "ωB97M-V": 1.016, "Hartree–Fock": 1.032, "MP2": 1.009, "CCSD(T)": 1.016}, {"member": "Nb", "r²SCAN": 0.999, "LDA": 0.991, "PBE0": 0.999, "ωB97M-V": 0.999, "Hartree–Fock": 1.016, "MP2": 0.991, "CCSD(T)": 0.999}, {"member": "Tc", "r²SCAN": 0.988, "LDA": 0.981, "PBE0": 0.987, "ωB97M-V": 0.988, "Hartree–Fock": 1.003, "MP2": 0.983, "CCSD(T)": 0.989}, {"member": "Ru", "r²SCAN": 0.993, "LDA": 0.986, "PBE0": 0.993, "ωB97M-V": 0.993, "Hartree–Fock": 1.005, "MP2": 0.988, "CCSD(T)": 0.993}, {"member": "Rh", "r²SCAN": 1.005, "LDA": 0.999, "PBE0": 1.005, "ωB97M-V": 1.006, "Hartree–Fock": 1.017, "MP2": 1.001, "CCSD(T)": 1.006}, {"member": "Pd", "r²SCAN": 1.024, "LDA": 1.018, "PBE0": 1.025, "ωB97M-V": 1.026, "Hartree–Fock": 1.033, "MP2": 1.023, "CCSD(T)": 1.026}, {"member": "Ag", "r²SCAN": 1.049, "LDA": 1.043, "PBE0": 1.05, "ωB97M-V": 1.051, "Hartree–Fock": 1.059, "MP2": 1.047, "CCSD(T)": 1.05}, {"member": "Cd", "r²SCAN": 1.079, "LDA": 1.073, "PBE0": 1.079, "ωB97M-V": 1.081, "Hartree–Fock": 1.091, "MP2": 1.077, "CCSD(T)": 1.081}, {"member": "In", "r²SCAN": 1.101, "LDA": 1.092, "PBE0": 1.101, "ωB97M-V": 1.102, "Hartree–Fock": 1.113, "MP2": 1.098, "CCSD(T)": 1.102}, {"member": "Sb", "r²SCAN": 1.126, "LDA": 1.116, "PBE0": 1.126, "ωB97M-V": 1.126, "Hartree–Fock": 1.141, "MP2": 1.123, "CCSD(T)": 1.127}, {"member": "Te", "r²SCAN": 1.13, "LDA": 1.122, "PBE0": 1.131, "ωB97M-V": 1.132, "Hartree–Fock": 1.144, "MP2": 1.129, "CCSD(T)": 1.133}, {"member": "I", "r²SCAN": 1.137, "LDA": 1.129, "PBE0": 1.137, "ωB97M-V": 1.139, "Hartree–Fock": 1.152, "MP2": 1.135, "CCSD(T)": 1.139}, {"member": "Xe", "r²SCAN": 1.148, "LDA": 1.139, "PBE0": 1.149, "ωB97M-V": 1.15, "Hartree–Fock": 1.165, "MP2": 1.148, "CCSD(T)": 1.151}, {"member": "Cs", "r²SCAN": 1.138, "LDA": 1.129, "PBE0": 1.139, "ωB97M-V": 1.141, "Hartree–Fock": 1.16, "MP2": 1.138, "CCSD(T)": 1.143}, {"member": "Ba", "r²SCAN": 1.117, "LDA": 1.109, "PBE0": 1.119, "ωB97M-V": 1.121, "Hartree–Fock": 1.143, "MP2": 1.12, "CCSD(T)": 1.125}, {"member": "La", "r²SCAN": 1.087, "LDA": 1.077, "PBE0": 1.089, "ωB97M-V": 1.09, "Hartree–Fock": 1.117, "MP2": 1.087, "CCSD(T)": 1.095}, {"member": "Lu", "r²SCAN": 1.04, "LDA": 1.034, "PBE0": 1.043, "ωB97M-V": 1.045, "Hartree–Fock": 1.063, "MP2": 1.029, "CCSD(T)": 1.042}, {"member": "Hf", "r²SCAN": 1.041, "LDA": 1.034, "PBE0": 1.043, "ωB97M-V": 1.044, "Hartree–Fock": 1.061, "MP2": 1.03, "CCSD(T)": 1.042}, {"member": "Ta", "r²SCAN": 1.035, "LDA": 1.028, "PBE0": 1.036, "ωB97M-V": 1.038, "Hartree–Fock": 1.054}, {"member": "W", "r²SCAN": 1.035, "LDA": 1.028, "PBE0": 1.036, "ωB97M-V": 1.036, "Hartree–Fock": 1.052}, {"member": "Re", "r²SCAN": 1.037, "LDA": 1.03, "PBE0": 1.037, "ωB97M-V": 1.038, "Hartree–Fock": 1.053, "MP2": 1.029, "CCSD(T)": 1.037}, {"member": "Os", "r²SCAN": 1.042, "LDA": 1.035, "PBE0": 1.042, "ωB97M-V": 1.043, "Hartree–Fock": 1.056, "MP2": 1.035, "CCSD(T)": 1.042}, {"member": "Ir", "r²SCAN": 1.053, "LDA": 1.047, "PBE0": 1.054, "ωB97M-V": 1.055, "Hartree–Fock": 1.066, "MP2": 1.047, "CCSD(T)": 1.053}, {"member": "Pt", "r²SCAN": 1.07, "LDA": 1.064, "PBE0": 1.071, "ωB97M-V": 1.072, "Hartree–Fock": 1.081, "MP2": 1.065, "CCSD(T)": 1.07}, {"member": "Au", "r²SCAN": 1.093, "LDA": 1.087, "PBE0": 1.094, "ωB97M-V": 1.095, "Hartree–Fock": 1.104, "MP2": 1.089, "CCSD(T)": 1.094}, {"member": "Hg", "r²SCAN": 1.124, "LDA": 1.117, "PBE0": 1.124, "ωB97M-V": 1.125, "Hartree–Fock": 1.134, "MP2": 1.123, "CCSD(T)": 1.127}, {"member": "Tl", "r²SCAN": 1.144, "LDA": 1.136, "PBE0": 1.144, "ωB97M-V": 1.145, "Hartree–Fock": 1.157, "MP2": 1.143, "CCSD(T)": 1.147}, {"member": "Pb", "r²SCAN": 1.161, "LDA": 1.151, "PBE0": 1.16, "ωB97M-V": 1.161, "Hartree–Fock": 1.175, "MP2": 1.157, "CCSD(T)": 1.162}, {"member": "Bi", "r²SCAN": 1.174, "LDA": 1.163, "PBE0": 1.173, "ωB97M-V": 1.175, "Hartree–Fock": 1.189, "MP2": 1.171, "CCSD(T)": 1.175}], "agreement": {"margin": 0.005, "all methods but Hartree–Fock": {"on_each_member's_sign": {"agree": 67, "disagree": 0}, "on_each_pair's_order": {"agree": 2135, "disagree": 0, "too_close_to_tell": 76}}, "all methods": {"on_each_member's_sign": {"agree": 67, "disagree": 0}, "on_each_pair's_order": {"agree": 2114, "disagree": 5, "too_close_to_tell": 92}}, "LDA against r²SCAN": {"on_each_member's_sign": {"agree": 67, "disagree": 0}, "on_each_pair's_order": {"agree": 2151, "disagree": 0, "too_close_to_tell": 60}, "mean_difference": -0.00707, "mean_absolute_difference_as_percent_of_the_mean_size": 0.7, "mean_absolute_difference_in_changes_between_members_as_percent_of_their_mean_size": 1.1}, "PBE0 against r²SCAN": {"on_each_member's_sign": {"agree": 67, "disagree": 0}, "on_each_pair's_order": {"agree": 2157, "disagree": 0, "too_close_to_tell": 54}, "mean_difference": 0.000328, "mean_absolute_difference_as_percent_of_the_mean_size": 0.1, "mean_absolute_difference_in_changes_between_members_as_percent_of_their_mean_size": 0.6}, "ωB97M-V against r²SCAN": {"on_each_member's_sign": {"agree": 67, "disagree": 0}, "on_each_pair's_order": {"agree": 2155, "disagree": 0, "too_close_to_tell": 56}, "mean_difference": 0.00131, "mean_absolute_difference_as_percent_of_the_mean_size": 0.2, "mean_absolute_difference_in_changes_between_members_as_percent_of_their_mean_size": 0.8}, "MP2 against r²SCAN": {"on_each_member's_sign": {"agree": 65, "disagree": 0}, "on_each_pair's_order": {"agree": 2020, "disagree": 0, "too_close_to_tell": 60}, "mean_difference": -0.00275, "mean_absolute_difference_as_percent_of_the_mean_size": 0.3, "mean_absolute_difference_in_changes_between_members_as_percent_of_their_mean_size": 1.9}, "CCSD(T) against r²SCAN": {"on_each_member's_sign": {"agree": 65, "disagree": 0}, "on_each_pair's_order": {"agree": 2032, "disagree": 0, "too_close_to_tell": 48}, "mean_difference": 0.0018, "mean_absolute_difference_as_percent_of_the_mean_size": 0.2, "mean_absolute_difference_in_changes_between_members_as_percent_of_their_mean_size": 1.1}, "Hartree–Fock against r²SCAN": {"on_each_member's_sign": {"agree": 67, "disagree": 0}, "on_each_pair's_order": {"agree": 2133, "disagree": 2, "too_close_to_tell": 76}, "mean_difference": 0.0135, "mean_absolute_difference_as_percent_of_the_mean_size": 1.4, "mean_absolute_difference_in_changes_between_members_as_percent_of_their_mean_size": 3.6}}}, {"quantity": "the closest approach at 100 eV less the ZBL formula's, in % of that", "methods_and_checks": [{"for": ["H", "He", "Li", "Be", "B", "C", "N", "O", "F", "Ne", "Na", "Mg", "Al", "Si", "P", "S", "Cl", "Ar", "K", "Ca", "Ti", "V", "Cr", "Mn", "Fe", "Co", "Ni", "Cu", "Zn", "Ga", "Ge", "As", "Se", "Br", "Kr", "Rb", "Sr", "Y", "Zr", "Nb", "Ru", "Rh", "Pd", "Ag", "Cd", "In", "Sb", "Te", "I", "Xe", "Cs", "Ba", "La", "Lu", "Hf", "Ta", "W", "Re", "Os", "Ir", "Pt", "Au", "Hg", "Tl", "Pb", "Bi"], "about": "All-electron calculations in PySCF, spin-unrestricted, with scalar relativity (spin-free X2C), Gaussian nuclei, density fitting and no spin–orbit coupling. The basis is Dyall's uncontracted all-electron triple-zeta one, to which we added even-tempered diffuse functions, and d and f functions in its gaps. It has no counterpoise correction. Of the functionals, r²SCAN is the main one, and only ωB97M-V has a term for dispersion. At each distance r²SCAN searched the spins and the numbers of filled σ, π, δ and φ orbitals, in the like double-zeta basis, with real orbitals and the symmetry C2v. It moved one electron at a time, tried the neighbouring distances' configurations and orbitals, and tried opposite spins on the two atoms. The other methods ranked up to twelve of its configurations within 2 eV of its lowest, in that basis. Its own lowest few and each of theirs were then run in the triple-zeta basis, where each method gives its lowest. They all start from r²SCAN's orbitals, so they can miss a state that it puts higher or lacks, as where Hartree–Fock would part the two spins further, or slide into another of the same symmetry. No solution's stability was tested, so one may be a saddle point, and too high. For each free atom, up to eight within 2 eV were run in every method. A d-block atom was also run from every high-spin filling of its s and d orbitals, and of their hybrids. Under about 100 eV, Hartree–Fock then made a like search of its own for the pair, and gives the lower of its two results. MP2 and CCSD(T) weren't run on that search's states. The turning point of a head-on collision with that energy in the centre-of-mass frame, by interpolating each method's energies. MP2 and CCSD(T) freeze the inner shells of heavy pairs. Hartree–Fock has no correlation, so it's also tallied apart. Pairs of noble gases missed our check against 26 curves of 14 pairs, which were fitted to the scattering of fast beams between 1954 and 1974, and mostly come from one review (Leonas, Sov. Phys. Usp. 15, 266 (1973)). At the middles of those curves, from 0.4 to 78 eV, r²SCAN's closest approach is off by a mean 5.4% (the mark was 5%, the signed mean is +3.7% and the worst 13%), CCSD(T)'s by 5.4% and the ZBL formula's by 9.7%. In its changes between pairs, of a mean 0.61 Å, r²SCAN is off by 21% (the mark was a third), with the right sign in 219 of the 222 over 0.1 Å. Other pairs are unchecked."}, {"for": ["Tc"], "about": "All-electron calculations in PySCF, spin-unrestricted, with scalar relativity (spin-free X2C), Gaussian nuclei, density fitting and no spin–orbit coupling. The basis is Dyall's uncontracted all-electron triple-zeta one, to which we added even-tempered diffuse functions, and d and f functions in its gaps. It has no counterpoise correction. Of the functionals, r²SCAN is the main one, and only ωB97M-V has a term for dispersion. At each distance r²SCAN searched the spins and the numbers of filled σ, π, δ and φ orbitals, in the like double-zeta basis, with real orbitals and the symmetry C2v. It moved one electron at a time, tried the neighbouring distances' configurations and orbitals, and tried opposite spins on the two atoms. The other methods ranked up to twelve of its configurations within 2 eV of its lowest, in that basis. Its own lowest few and each of theirs were then run in the triple-zeta basis, where each method gives its lowest. They all start from r²SCAN's orbitals, so they can miss a state that it puts higher or lacks, as where Hartree–Fock would part the two spins further, or slide into another of the same symmetry. No solution's stability was tested, so one may be a saddle point, and too high. For each free atom, up to eight within 2 eV were run in every method. A d-block atom was also run from every high-spin filling of its s and d orbitals, and of their hybrids. Under about 100 eV, Hartree–Fock then made a like search of its own for the pair, and gives the lower of its two results. MP2 and CCSD(T) weren't run on that search's states. Since r²SCAN doesn't keep Tc's d⁵s², every method, with MP2 and CCSD(T), was also run under about 15 eV from the free atoms' Hartree–Fock orbitals, with Tc in that state and any spins opposed, and gives its lowest result. The turning point of a head-on collision with that energy in the centre-of-mass frame, by interpolating each method's energies. MP2 and CCSD(T) freeze the inner shells of heavy pairs. Hartree–Fock has no correlation, so it's also tallied apart. Pairs of noble gases missed our check against 26 curves of 14 pairs, which were fitted to the scattering of fast beams between 1954 and 1974, and mostly come from one review (Leonas, Sov. Phys. Usp. 15, 266 (1973)). At the middles of those curves, from 0.4 to 78 eV, r²SCAN's closest approach is off by a mean 5.4% (the mark was 5%, the signed mean is +3.7% and the worst 13%), CCSD(T)'s by 5.4% and the ZBL formula's by 9.7%. In its changes between pairs, of a mean 0.61 Å, r²SCAN is off by 21% (the mark was a third), with the right sign in 219 of the 222 over 0.1 Å. Other pairs are unchecked."}], "members": [{"member": "H", "r²SCAN": -2.5, "LDA": -2.7, "PBE0": -2.6, "ωB97M-V": -2.6, "Hartree–Fock": -1.9, "MP2": -2.6, "CCSD(T)": -2.5}, {"member": "He", "r²SCAN": -2.8, "LDA": -3.6, "PBE0": -3.1, "ωB97M-V": -3.1, "Hartree–Fock": -2.5, "MP2": -3.2, "CCSD(T)": -3.1}, {"member": "Li", "r²SCAN": -1.8, "LDA": -2.8, "PBE0": -2.0, "ωB97M-V": -2.1, "Hartree–Fock": -0.6, "MP2": -2.1, "CCSD(T)": -2.0}, {"member": "Be", "r²SCAN": -2.0, "LDA": -2.8, "PBE0": -2.1, "ωB97M-V": -2.0, "Hartree–Fock": -0.8, "MP2": -2.0, "CCSD(T)": -1.8}, {"member": "B", "r²SCAN": -4.7, "LDA": -5.5, "PBE0": -4.7, "ωB97M-V": -4.7, "Hartree–Fock": -3.7, "MP2": -4.8, "CCSD(T)": -4.5}, {"member": "C", "r²SCAN": -7.3, "LDA": -8.0, "PBE0": -7.3, "ωB97M-V": -7.3, "Hartree–Fock": -6.4, "MP2": -7.3, "CCSD(T)": -7.1}, {"member": "N", "r²SCAN": -9.2, "LDA": -9.7, "PBE0": -9.2, "ωB97M-V": -9.1, "Hartree–Fock": -8.3, "MP2": -9.2, "CCSD(T)": -9.0}, {"member": "O", "r²SCAN": -10.6, "LDA": -11.3, "PBE0": -10.7, "ωB97M-V": -10.6, "Hartree–Fock": -9.9, "MP2": -10.8, "CCSD(T)": -10.6}, {"member": "F", "r²SCAN": -9.7, "LDA": -10.4, "PBE0": -9.8, "ωB97M-V": -9.6, "Hartree–Fock": -9.1, "MP2": -9.9, "CCSD(T)": -9.6}, {"member": "Ne", "r²SCAN": -4.9, "LDA": -5.8, "PBE0": -5.1, "ωB97M-V": -5.0, "Hartree–Fock": -4.2, "MP2": -5.0, "CCSD(T)": -5.0}, {"member": "Na", "r²SCAN": -0.9, "LDA": -2.0, "PBE0": -1.0, "ωB97M-V": -1.1, "Hartree–Fock": 0.4, "MP2": -1.1, "CCSD(T)": -1.0}, {"member": "Mg", "r²SCAN": 1.5, "LDA": 0.7, "PBE0": 1.5, "ωB97M-V": 1.6, "Hartree–Fock": 2.3, "MP2": 1.6, "CCSD(T)": 1.7}, {"member": "Al", "r²SCAN": 1.5, "LDA": 0.8, "PBE0": 1.5, "ωB97M-V": 1.6, "Hartree–Fock": 2.2, "MP2": 1.5, "CCSD(T)": 1.6}, {"member": "Si", "r²SCAN": 0.2, "LDA": -0.5, "PBE0": 0.2, "ωB97M-V": 0.3, "Hartree–Fock": 1.3, "MP2": 0.3, "CCSD(T)": 0.4}, {"member": "P", "r²SCAN": -1.1, "LDA": -1.8, "PBE0": -1.1, "ωB97M-V": -1.0, "Hartree–Fock": 0.1, "MP2": -1.3, "CCSD(T)": -0.9}, {"member": "S", "r²SCAN": -2.4, "LDA": -3.1, "PBE0": -2.4, "ωB97M-V": -2.3, "Hartree–Fock": -1.3, "MP2": -2.6, "CCSD(T)": -2.3}, {"member": "Cl", "r²SCAN": -2.8, "LDA": -3.6, "PBE0": -2.8, "ωB97M-V": -2.7, "Hartree–Fock": -1.4, "MP2": -3.3, "CCSD(T)": -2.7}, {"member": "Ar", "r²SCAN": -1.9, "LDA": -2.8, "PBE0": -1.9, "ωB97M-V": -1.7, "Hartree–Fock": -0.2, "MP2": -2.2, "CCSD(T)": -1.7}, {"member": "K", "r²SCAN": -2.8, "LDA": -3.7, "PBE0": -2.7, "ωB97M-V": -2.6, "Hartree–Fock": -0.8, "MP2": -3.0, "CCSD(T)": -2.4}, {"member": "Ca", "r²SCAN": -4.8, "LDA": -5.7, "PBE0": -4.7, "ωB97M-V": -4.5, "Hartree–Fock": -2.6, "MP2": -4.9, "CCSD(T)": -4.2}, {"member": "Ti", "r²SCAN": -9.8, "LDA": -10.7, "PBE0": -9.8, "ωB97M-V": -9.7, "Hartree–Fock": -8.0, "MP2": -10.3, "CCSD(T)": -9.6}, {"member": "V", "r²SCAN": -12.1, "LDA": -12.9, "PBE0": -12.1, "ωB97M-V": -12.1, "Hartree–Fock": -10.3, "MP2": -12.8, "CCSD(T)": -12.0}, {"member": "Cr", "r²SCAN": -13.3, "LDA": -14.1, "PBE0": -13.3, "ωB97M-V": -13.3, "Hartree–Fock": -11.7, "MP2": -13.9, "CCSD(T)": -13.3}, {"member": "Mn", "r²SCAN": -14.1, "LDA": -14.9, "PBE0": -14.1, "ωB97M-V": -14.0, "Hartree–Fock": -12.3, "MP2": -14.7, "CCSD(T)": -13.9}, {"member": "Fe", "r²SCAN": -14.2, "LDA": -14.8, "PBE0": -14.1, "ωB97M-V": -14.0, "Hartree–Fock": -12.5, "MP2": -14.8, "CCSD(T)": -14.0}, {"member": "Co", "r²SCAN": -13.3, "LDA": -13.9, "PBE0": -13.2, "ωB97M-V": -13.1, "Hartree–Fock": -11.8, "MP2": -13.8, "CCSD(T)": -13.1}, {"member": "Ni", "r²SCAN": -12.1, "LDA": -12.6, "PBE0": -12.0, "ωB97M-V": -11.9, "Hartree–Fock": -10.8, "MP2": -12.3, "CCSD(T)": -12.0}, {"member": "Cu", "r²SCAN": -10.1, "LDA": -10.5, "PBE0": -10.0, "ωB97M-V": -9.9, "Hartree–Fock": -9.2, "MP2": -10.1, "CCSD(T)": -9.9}, {"member": "Zn", "r²SCAN": -7.3, "LDA": -7.8, "PBE0": -7.2, "ωB97M-V": -7.1, "Hartree–Fock": -6.2, "MP2": -7.3, "CCSD(T)": -7.0}, {"member": "Ga", "r²SCAN": -5.8, "LDA": -6.4, "PBE0": -5.7, "ωB97M-V": -5.6, "Hartree–Fock": -4.4, "MP2": -5.8, "CCSD(T)": -5.5}, {"member": "Ge", "r²SCAN": -5.0, "LDA": -5.7, "PBE0": -4.9, "ωB97M-V": -4.9, "Hartree–Fock": -3.6, "MP2": -4.8, "CCSD(T)": -4.7}, {"member": "As", "r²SCAN": -4.3, "LDA": -5.0, "PBE0": -4.2, "ωB97M-V": -4.1, "Hartree–Fock": -2.9, "MP2": -4.6, "CCSD(T)": -4.1}, {"member": "Se", "r²SCAN": -3.8, "LDA": -4.6, "PBE0": -3.7, "ωB97M-V": -3.7, "Hartree–Fock": -2.7, "MP2": -4.2, "CCSD(T)": -3.7}, {"member": "Br", "r²SCAN": -3.1, "LDA": -3.8, "PBE0": -3.0, "ωB97M-V": -2.9, "Hartree–Fock": -2.0, "MP2": -3.4, "CCSD(T)": -2.9}, {"member": "Kr", "r²SCAN": -1.5, "LDA": -2.3, "PBE0": -1.5, "ωB97M-V": -1.4, "Hartree–Fock": -0.3, "MP2": -1.7, "CCSD(T)": -1.4}, {"member": "Rb", "r²SCAN": -1.9, "LDA": -2.6, "PBE0": -1.8, "ωB97M-V": -1.7, "Hartree–Fock": -0.4, "MP2": -2.1, "CCSD(T)": -1.7}, {"member": "Sr", "r²SCAN": -3.0, "LDA": -3.7, "PBE0": -2.9, "ωB97M-V": -2.7, "Hartree–Fock": -1.3, "MP2": -3.2, "CCSD(T)": -2.7}, {"member": "Y", "r²SCAN": -4.9, "LDA": -5.5, "PBE0": -4.8, "ωB97M-V": -4.7, "Hartree–Fock": -3.3, "MP2": -5.2, "CCSD(T)": -4.6}, {"member": "Zr", "r²SCAN": -6.7, "LDA": -7.5, "PBE0": -6.8, "ωB97M-V": -6.7, "Hartree–Fock": -5.2, "MP2": -7.3, "CCSD(T)": -6.6}, {"member": "Nb", "r²SCAN": -8.6, "LDA": -9.3, "PBE0": -8.6, "ωB97M-V": -8.6, "Hartree–Fock": -7.0, "MP2": -9.2, "CCSD(T)": -8.6}, {"member": "Tc", "r²SCAN": -10.2, "LDA": -10.8, "PBE0": -10.2, "ωB97M-V": -10.1, "Hartree–Fock": -8.8, "MP2": -10.6, "CCSD(T)": -10.1}, {"member": "Ru", "r²SCAN": -10.0, "LDA": -10.7, "PBE0": -10.0, "ωB97M-V": -10.0, "Hartree–Fock": -8.9, "MP2": -10.5, "CCSD(T)": -10.0}, {"member": "Rh", "r²SCAN": -9.2, "LDA": -9.8, "PBE0": -9.2, "ωB97M-V": -9.1, "Hartree–Fock": -8.1, "MP2": -9.6, "CCSD(T)": -9.1}, {"member": "Pd", "r²SCAN": -7.7, "LDA": -8.3, "PBE0": -7.7, "ωB97M-V": -7.5, "Hartree–Fock": -6.9, "MP2": -7.9, "CCSD(T)": -7.6}, {"member": "Ag", "r²SCAN": -5.8, "LDA": -6.3, "PBE0": -5.7, "ωB97M-V": -5.6, "Hartree–Fock": -4.9, "MP2": -6.0, "CCSD(T)": -5.6}, {"member": "Cd", "r²SCAN": -3.3, "LDA": -3.9, "PBE0": -3.3, "ωB97M-V": -3.2, "Hartree–Fock": -2.3, "MP2": -3.5, "CCSD(T)": -3.2}, {"member": "In", "r²SCAN": -1.7, "LDA": -2.4, "PBE0": -1.7, "ωB97M-V": -1.6, "Hartree–Fock": -0.6, "MP2": -2.0, "CCSD(T)": -1.6}, {"member": "Sb", "r²SCAN": 0.0, "LDA": -0.9, "PBE0": 0.0, "ωB97M-V": 0.1, "Hartree–Fock": 1.3, "MP2": -0.3, "CCSD(T)": 0.1}, {"member": "Te", "r²SCAN": 0.2, "LDA": -0.6, "PBE0": 0.2, "ωB97M-V": 0.3, "Hartree–Fock": 1.3, "MP2": 0.0, "CCSD(T)": 0.4}, {"member": "I", "r²SCAN": 0.5, "LDA": -0.2, "PBE0": 0.5, "ωB97M-V": 0.6, "Hartree–Fock": 1.8, "MP2": 0.4, "CCSD(T)": 0.7}, {"member": "Xe", "r²SCAN": 1.3, "LDA": 0.5, "PBE0": 1.3, "ωB97M-V": 1.4, "Hartree–Fock": 2.7, "MP2": 1.2, "CCSD(T)": 1.5}, {"member": "Cs", "r²SCAN": 0.1, "LDA": -0.7, "PBE0": 0.2, "ωB97M-V": 0.4, "Hartree–Fock": 2.1, "MP2": 0.1, "CCSD(T)": 0.6}, {"member": "Ba", "r²SCAN": -2.0, "LDA": -2.7, "PBE0": -1.8, "ωB97M-V": -1.7, "Hartree–Fock": 0.3, "MP2": -1.7, "CCSD(T)": -1.3}, {"member": "La", "r²SCAN": -4.8, "LDA": -5.7, "PBE0": -4.6, "ωB97M-V": -4.6, "Hartree–Fock": -2.2, "MP2": -4.8, "CCSD(T)": -4.1}, {"member": "Lu", "r²SCAN": -11.3, "LDA": -11.9, "PBE0": -11.1, "ωB97M-V": -11.0, "Hartree–Fock": -9.4, "MP2": -12.3, "CCSD(T)": -11.2}, {"member": "Hf", "r²SCAN": -11.5, "LDA": -12.1, "PBE0": -11.3, "ωB97M-V": -11.2, "Hartree–Fock": -9.7, "MP2": -12.4, "CCSD(T)": -11.3}, {"member": "Ta", "r²SCAN": -12.1, "LDA": -12.7, "PBE0": -12.0, "ωB97M-V": -11.9, "Hartree–Fock": -10.5}, {"member": "W", "r²SCAN": -12.2, "LDA": -12.9, "PBE0": -12.2, "ωB97M-V": -12.1, "Hartree–Fock": -10.8}, {"member": "Re", "r²SCAN": -12.2, "LDA": -12.8, "PBE0": -12.2, "ωB97M-V": -12.1, "Hartree–Fock": -10.8, "MP2": -12.9, "CCSD(T)": -12.2}, {"member": "Os", "r²SCAN": -11.9, "LDA": -12.5, "PBE0": -11.9, "ωB97M-V": -11.8, "Hartree–Fock": -10.7, "MP2": -12.5, "CCSD(T)": -11.9}, {"member": "Ir", "r²SCAN": -11.1, "LDA": -11.6, "PBE0": -11.0, "ωB97M-V": -11.0, "Hartree–Fock": -10.0, "MP2": -11.6, "CCSD(T)": -11.1}, {"member": "Pt", "r²SCAN": -9.8, "LDA": -10.3, "PBE0": -9.8, "ωB97M-V": -9.7, "Hartree–Fock": -8.9, "MP2": -10.2, "CCSD(T)": -9.8}, {"member": "Au", "r²SCAN": -8.0, "LDA": -8.5, "PBE0": -7.9, "ωB97M-V": -7.8, "Hartree–Fock": -7.1, "MP2": -8.3, "CCSD(T)": -7.9}, {"member": "Hg", "r²SCAN": -5.5, "LDA": -6.1, "PBE0": -5.5, "ωB97M-V": -5.4, "Hartree–Fock": -4.7, "MP2": -5.6, "CCSD(T)": -5.3}, {"member": "Tl", "r²SCAN": -4.0, "LDA": -4.7, "PBE0": -4.0, "ωB97M-V": -3.9, "Hartree–Fock": -2.9, "MP2": -4.1, "CCSD(T)": -3.8}, {"member": "Pb", "r²SCAN": -2.7, "LDA": -3.5, "PBE0": -2.7, "ωB97M-V": -2.7, "Hartree–Fock": -1.6, "MP2": -3.0, "CCSD(T)": -2.6}, {"member": "Bi", "r²SCAN": -1.8, "LDA": -2.6, "PBE0": -1.8, "ωB97M-V": -1.7, "Hartree–Fock": -0.5, "MP2": -2.0, "CCSD(T)": -1.6}], "agreement": {"margin": 0.5, "all methods but Hartree–Fock": {"on_each_member's_sign": {"agree": 61, "disagree": 1, "too_close_to_tell": 5}, "on_each_pair's_order": {"agree": 2014, "disagree": 0, "too_close_to_tell": 197}}, "all methods": {"on_each_member's_sign": {"agree": 54, "disagree": 3, "too_close_to_tell": 10}, "on_each_pair's_order": {"agree": 1975, "disagree": 5, "too_close_to_tell": 231}}, "LDA against r²SCAN": {"on_each_member's_sign": {"agree": 61, "disagree": 0, "too_close_to_tell": 6}, "on_each_pair's_order": {"agree": 2037, "disagree": 0, "too_close_to_tell": 174}, "mean_difference": -0.701, "mean_absolute_difference_as_percent_of_the_mean_size": 11.7, "mean_absolute_difference_in_changes_between_members_as_percent_of_their_mean_size": 3.1}, "PBE0 against r²SCAN": {"on_each_member's_sign": {"agree": 62, "disagree": 0, "too_close_to_tell": 5}, "on_each_pair's_order": {"agree": 2052, "disagree": 0, "too_close_to_tell": 159}, "mean_difference": 0.0224, "mean_absolute_difference_as_percent_of_the_mean_size": 1.0, "mean_absolute_difference_in_changes_between_members_as_percent_of_their_mean_size": 1.8}, "ωB97M-V against r²SCAN": {"on_each_member's_sign": {"agree": 62, "disagree": 0, "too_close_to_tell": 5}, "on_each_pair's_order": {"agree": 2046, "disagree": 0, "too_close_to_tell": 165}, "mean_difference": 0.106, "mean_absolute_difference_as_percent_of_the_mean_size": 2.3, "mean_absolute_difference_in_changes_between_members_as_percent_of_their_mean_size": 2.4}, "MP2 against r²SCAN": {"on_each_member's_sign": {"agree": 60, "disagree": 0, "too_close_to_tell": 5}, "on_each_pair's_order": {"agree": 1916, "disagree": 0, "too_close_to_tell": 164}, "mean_difference": -0.265, "mean_absolute_difference_as_percent_of_the_mean_size": 4.9, "mean_absolute_difference_in_changes_between_members_as_percent_of_their_mean_size": 5.5}, "CCSD(T) against r²SCAN": {"on_each_member's_sign": {"agree": 60, "disagree": 0, "too_close_to_tell": 5}, "on_each_pair's_order": {"agree": 1918, "disagree": 0, "too_close_to_tell": 162}, "mean_difference": 0.158, "mean_absolute_difference_as_percent_of_the_mean_size": 3.1, "mean_absolute_difference_in_changes_between_members_as_percent_of_their_mean_size": 3.3}, "Hartree–Fock against r²SCAN": {"on_each_member's_sign": {"agree": 55, "disagree": 0, "too_close_to_tell": 12}, "on_each_pair's_order": {"agree": 2007, "disagree": 1, "too_close_to_tell": 203}, "mean_difference": 1.29, "mean_absolute_difference_as_percent_of_the_mean_size": 21.6, "mean_absolute_difference_in_changes_between_members_as_percent_of_their_mean_size": 9.2}}}, {"quantity": "the closest approach at 1000 eV, in Å", "methods_and_checks": [{"for": ["H", "He", "Li", "Be", "B", "C", "N", "O", "F", "Ne", "Na", "Mg", "Al", "Si", "P", "S", "Cl", "Ar", "K", "Ca", "Ti", "V", "Cr", "Mn", "Fe", "Co", "Ni", "Cu", "Zn", "Ga", "Ge", "As", "Se", "Br", "Kr", "Rb", "Sr", "Y", "Zr", "Nb", "Ru", "Rh", "Pd", "Ag", "Cd", "In", "Sb", "Te", "I", "Xe", "Cs", "Ba", "La", "Lu", "Hf", "Ta", "W", "Re", "Os", "Ir", "Pt", "Au", "Hg", "Tl", "Pb", "Bi"], "about": "All-electron calculations in PySCF, spin-unrestricted, with scalar relativity (spin-free X2C), Gaussian nuclei, density fitting and no spin–orbit coupling. The basis is Dyall's uncontracted all-electron triple-zeta one, to which we added even-tempered diffuse functions, and d and f functions in its gaps. It has no counterpoise correction. Of the functionals, r²SCAN is the main one, and only ωB97M-V has a term for dispersion. At each distance r²SCAN searched the spins and the numbers of filled σ, π, δ and φ orbitals, in the like double-zeta basis, with real orbitals and the symmetry C2v. It moved one electron at a time, tried the neighbouring distances' configurations and orbitals, and tried opposite spins on the two atoms. The other methods ranked up to twelve of its configurations within 2 eV of its lowest, in that basis. Its own lowest few and each of theirs were then run in the triple-zeta basis, where each method gives its lowest. They all start from r²SCAN's orbitals, so they can miss a state that it puts higher or lacks, as where Hartree–Fock would part the two spins further, or slide into another of the same symmetry. No solution's stability was tested, so one may be a saddle point, and too high. For each free atom, up to eight within 2 eV were run in every method. A d-block atom was also run from every high-spin filling of its s and d orbitals, and of their hybrids. Under about 100 eV, Hartree–Fock then made a like search of its own for the pair, and gives the lower of its two results. MP2 and CCSD(T) weren't run on that search's states. The turning point of a head-on collision with that energy in the centre-of-mass frame, by interpolating each method's energies. MP2 and CCSD(T) freeze the inner shells of heavy pairs. Hartree–Fock has no correlation, so it's also tallied apart. Pairs of noble gases missed our check against 26 curves of 14 pairs, which were fitted to the scattering of fast beams between 1954 and 1974, and mostly come from one review (Leonas, Sov. Phys. Usp. 15, 266 (1973)). At the middles of those curves, from 0.4 to 78 eV, r²SCAN's closest approach is off by a mean 5.4% (the mark was 5%, the signed mean is +3.7% and the worst 13%), CCSD(T)'s by 5.4% and the ZBL formula's by 9.7%. In its changes between pairs, of a mean 0.61 Å, r²SCAN is off by 21% (the mark was a third), with the right sign in 219 of the 222 over 0.1 Å. Other pairs are unchecked."}, {"for": ["Tc"], "about": "All-electron calculations in PySCF, spin-unrestricted, with scalar relativity (spin-free X2C), Gaussian nuclei, density fitting and no spin–orbit coupling. The basis is Dyall's uncontracted all-electron triple-zeta one, to which we added even-tempered diffuse functions, and d and f functions in its gaps. It has no counterpoise correction. Of the functionals, r²SCAN is the main one, and only ωB97M-V has a term for dispersion. At each distance r²SCAN searched the spins and the numbers of filled σ, π, δ and φ orbitals, in the like double-zeta basis, with real orbitals and the symmetry C2v. It moved one electron at a time, tried the neighbouring distances' configurations and orbitals, and tried opposite spins on the two atoms. The other methods ranked up to twelve of its configurations within 2 eV of its lowest, in that basis. Its own lowest few and each of theirs were then run in the triple-zeta basis, where each method gives its lowest. They all start from r²SCAN's orbitals, so they can miss a state that it puts higher or lacks, as where Hartree–Fock would part the two spins further, or slide into another of the same symmetry. No solution's stability was tested, so one may be a saddle point, and too high. For each free atom, up to eight within 2 eV were run in every method. A d-block atom was also run from every high-spin filling of its s and d orbitals, and of their hybrids. Under about 100 eV, Hartree–Fock then made a like search of its own for the pair, and gives the lower of its two results. MP2 and CCSD(T) weren't run on that search's states. Since r²SCAN doesn't keep Tc's d⁵s², every method, with MP2 and CCSD(T), was also run under about 15 eV from the free atoms' Hartree–Fock orbitals, with Tc in that state and any spins opposed, and gives its lowest result. The turning point of a head-on collision with that energy in the centre-of-mass frame, by interpolating each method's energies. MP2 and CCSD(T) freeze the inner shells of heavy pairs. Hartree–Fock has no correlation, so it's also tallied apart. Pairs of noble gases missed our check against 26 curves of 14 pairs, which were fitted to the scattering of fast beams between 1954 and 1974, and mostly come from one review (Leonas, Sov. Phys. Usp. 15, 266 (1973)). At the middles of those curves, from 0.4 to 78 eV, r²SCAN's closest approach is off by a mean 5.4% (the mark was 5%, the signed mean is +3.7% and the worst 13%), CCSD(T)'s by 5.4% and the ZBL formula's by 9.7%. In its changes between pairs, of a mean 0.61 Å, r²SCAN is off by 21% (the mark was a third), with the right sign in 219 of the 222 over 0.1 Å. Other pairs are unchecked."}], "members": [{"member": "H", "r²SCAN": 0.144, "LDA": 0.144, "PBE0": 0.144, "ωB97M-V": 0.144, "Hartree–Fock": 0.145, "MP2": 0.144, "CCSD(T)": 0.144}, {"member": "He", "r²SCAN": 0.213, "LDA": 0.213, "PBE0": 0.213, "ωB97M-V": 0.213, "Hartree–Fock": 0.214, "MP2": 0.213, "CCSD(T)": 0.213}, {"member": "Li", "r²SCAN": 0.256, "LDA": 0.255, "PBE0": 0.255, "ωB97M-V": 0.256, "Hartree–Fock": 0.256, "MP2": 0.255, "CCSD(T)": 0.256}, {"member": "Be", "r²SCAN": 0.285, "LDA": 0.285, "PBE0": 0.285, "ωB97M-V": 0.285, "Hartree–Fock": 0.286, "MP2": 0.285, "CCSD(T)": 0.285}, {"member": "B", "r²SCAN": 0.308, "LDA": 0.308, "PBE0": 0.308, "ωB97M-V": 0.308, "Hartree–Fock": 0.309, "MP2": 0.308, "CCSD(T)": 0.308}, {"member": "C", "r²SCAN": 0.328, "LDA": 0.328, "PBE0": 0.328, "ωB97M-V": 0.328, "Hartree–Fock": 0.329, "MP2": 0.328, "CCSD(T)": 0.329}, {"member": "N", "r²SCAN": 0.347, "LDA": 0.346, "PBE0": 0.347, "ωB97M-V": 0.347, "Hartree–Fock": 0.348, "MP2": 0.347, "CCSD(T)": 0.347}, {"member": "O", "r²SCAN": 0.365, "LDA": 0.364, "PBE0": 0.365, "ωB97M-V": 0.365, "Hartree–Fock": 0.366, "MP2": 0.365, "CCSD(T)": 0.365}, {"member": "F", "r²SCAN": 0.383, "LDA": 0.382, "PBE0": 0.383, "ωB97M-V": 0.383, "Hartree–Fock": 0.384, "MP2": 0.383, "CCSD(T)": 0.383}, {"member": "Ne", "r²SCAN": 0.4, "LDA": 0.399, "PBE0": 0.4, "ωB97M-V": 0.4, "Hartree–Fock": 0.401, "MP2": 0.4, "CCSD(T)": 0.4}, {"member": "Na", "r²SCAN": 0.411, "LDA": 0.41, "PBE0": 0.411, "ωB97M-V": 0.411, "Hartree–Fock": 0.412, "MP2": 0.411, "CCSD(T)": 0.411}, {"member": "Mg", "r²SCAN": 0.421, "LDA": 0.42, "PBE0": 0.421, "ωB97M-V": 0.421, "Hartree–Fock": 0.421, "MP2": 0.421, "CCSD(T)": 0.421}, {"member": "Al", "r²SCAN": 0.43, "LDA": 0.429, "PBE0": 0.43, "ωB97M-V": 0.43, "Hartree–Fock": 0.431, "MP2": 0.43, "CCSD(T)": 0.43}, {"member": "Si", "r²SCAN": 0.44, "LDA": 0.439, "PBE0": 0.44, "ωB97M-V": 0.44, "Hartree–Fock": 0.441, "MP2": 0.44, "CCSD(T)": 0.44}, {"member": "P", "r²SCAN": 0.45, "LDA": 0.449, "PBE0": 0.45, "ωB97M-V": 0.45, "Hartree–Fock": 0.451, "MP2": 0.45, "CCSD(T)": 0.45}, {"member": "S", "r²SCAN": 0.46, "LDA": 0.459, "PBE0": 0.46, "ωB97M-V": 0.46, "Hartree–Fock": 0.461, "MP2": 0.46, "CCSD(T)": 0.46}, {"member": "Cl", "r²SCAN": 0.468, "LDA": 0.467, "PBE0": 0.468, "ωB97M-V": 0.469, "Hartree–Fock": 0.47, "MP2": 0.468, "CCSD(T)": 0.469}, {"member": "Ar", "r²SCAN": 0.476, "LDA": 0.474, "PBE0": 0.476, "ωB97M-V": 0.476, "Hartree–Fock": 0.477, "MP2": 0.476, "CCSD(T)": 0.476}, {"member": "K", "r²SCAN": 0.481, "LDA": 0.479, "PBE0": 0.481, "ωB97M-V": 0.481, "Hartree–Fock": 0.482, "MP2": 0.481, "CCSD(T)": 0.481}, {"member": "Ca", "r²SCAN": 0.485, "LDA": 0.484, "PBE0": 0.485, "ωB97M-V": 0.485, "Hartree–Fock": 0.486, "MP2": 0.486, "CCSD(T)": 0.486}, {"member": "Ti", "r²SCAN": 0.495, "LDA": 0.493, "PBE0": 0.494, "ωB97M-V": 0.495, "Hartree–Fock": 0.496, "MP2": 0.495, "CCSD(T)": 0.495}, {"member": "V", "r²SCAN": 0.5, "LDA": 0.499, "PBE0": 0.5, "ωB97M-V": 0.5, "Hartree–Fock": 0.501, "MP2": 0.5, "CCSD(T)": 0.5}, {"member": "Cr", "r²SCAN": 0.504, "LDA": 0.503, "PBE0": 0.504, "ωB97M-V": 0.504, "Hartree–Fock": 0.505, "MP2": 0.504, "CCSD(T)": 0.505}, {"member": "Mn", "r²SCAN": 0.507, "LDA": 0.506, "PBE0": 0.507, "ωB97M-V": 0.507, "Hartree–Fock": 0.508, "MP2": 0.507, "CCSD(T)": 0.507}, {"member": "Fe", "r²SCAN": 0.509, "LDA": 0.507, "PBE0": 0.508, "ωB97M-V": 0.509, "Hartree–Fock": 0.509, "MP2": 0.508, "CCSD(T)": 0.509}, {"member": "Co", "r²SCAN": 0.51, "LDA": 0.509, "PBE0": 0.51, "ωB97M-V": 0.511, "Hartree–Fock": 0.511, "MP2": 0.51, "CCSD(T)": 0.511}, {"member": "Ni", "r²SCAN": 0.514, "LDA": 0.513, "PBE0": 0.513, "ωB97M-V": 0.514, "Hartree–Fock": 0.514, "MP2": 0.514, "CCSD(T)": 0.514}, {"member": "Cu", "r²SCAN": 0.518, "LDA": 0.517, "PBE0": 0.518, "ωB97M-V": 0.518, "Hartree–Fock": 0.518, "MP2": 0.518, "CCSD(T)": 0.518}, {"member": "Zn", "r²SCAN": 0.523, "LDA": 0.522, "PBE0": 0.523, "ωB97M-V": 0.523, "Hartree–Fock": 0.523, "MP2": 0.523, "CCSD(T)": 0.523}, {"member": "Ga", "r²SCAN": 0.528, "LDA": 0.527, "PBE0": 0.527, "ωB97M-V": 0.528, "Hartree–Fock": 0.528, "MP2": 0.528, "CCSD(T)": 0.528}, {"member": "Ge", "r²SCAN": 0.532, "LDA": 0.531, "PBE0": 0.532, "ωB97M-V": 0.532, "Hartree–Fock": 0.533, "MP2": 0.532, "CCSD(T)": 0.532}, {"member": "As", "r²SCAN": 0.537, "LDA": 0.536, "PBE0": 0.537, "ωB97M-V": 0.537, "Hartree–Fock": 0.538, "MP2": 0.537, "CCSD(T)": 0.537}, {"member": "Se", "r²SCAN": 0.543, "LDA": 0.542, "PBE0": 0.543, "ωB97M-V": 0.543, "Hartree–Fock": 0.544, "MP2": 0.543, "CCSD(T)": 0.543}, {"member": "Br", "r²SCAN": 0.55, "LDA": 0.549, "PBE0": 0.55, "ωB97M-V": 0.55, "Hartree–Fock": 0.551, "MP2": 0.55, "CCSD(T)": 0.55}, {"member": "Kr", "r²SCAN": 0.558, "LDA": 0.557, "PBE0": 0.558, "ωB97M-V": 0.559, "Hartree–Fock": 0.559, "MP2": 0.558, "CCSD(T)": 0.559}, {"member": "Rb", "r²SCAN": 0.565, "LDA": 0.564, "PBE0": 0.565, "ωB97M-V": 0.565, "Hartree–Fock": 0.566, "MP2": 0.565, "CCSD(T)": 0.565}, {"member": "Sr", "r²SCAN": 0.57, "LDA": 0.569, "PBE0": 0.57, "ωB97M-V": 0.571, "Hartree–Fock": 0.572, "MP2": 0.57, "CCSD(T)": 0.571}, {"member": "Y", "r²SCAN": 0.574, "LDA": 0.572, "PBE0": 0.574, "ωB97M-V": 0.574, "Hartree–Fock": 0.575, "MP2": 0.574, "CCSD(T)": 0.574}, {"member": "Zr", "r²SCAN": 0.577, "LDA": 0.576, "PBE0": 0.577, "ωB97M-V": 0.577, "Hartree–Fock": 0.578, "MP2": 0.577, "CCSD(T)": 0.577}, {"member": "Nb", "r²SCAN": 0.581, "LDA": 0.579, "PBE0": 0.58, "ωB97M-V": 0.581, "Hartree–Fock": 0.582, "MP2": 0.58, "CCSD(T)": 0.581}, {"member": "Tc", "r²SCAN": 0.588, "LDA": 0.587, "PBE0": 0.588, "ωB97M-V": 0.588, "Hartree–Fock": 0.589, "MP2": 0.588, "CCSD(T)": 0.588}, {"member": "Ru", "r²SCAN": 0.592, "LDA": 0.59, "PBE0": 0.591, "ωB97M-V": 0.592, "Hartree–Fock": 0.593, "MP2": 0.592, "CCSD(T)": 0.592}, {"member": "Rh", "r²SCAN": 0.595, "LDA": 0.593, "PBE0": 0.595, "ωB97M-V": 0.595, "Hartree–Fock": 0.596, "MP2": 0.595, "CCSD(T)": 0.595}, {"member": "Pd", "r²SCAN": 0.598, "LDA": 0.596, "PBE0": 0.598, "ωB97M-V": 0.598, "Hartree–Fock": 0.599, "MP2": 0.598, "CCSD(T)": 0.598}, {"member": "Ag", "r²SCAN": 0.601, "LDA": 0.6, "PBE0": 0.601, "ωB97M-V": 0.601, "Hartree–Fock": 0.602, "MP2": 0.601, "CCSD(T)": 0.601}, {"member": "Cd", "r²SCAN": 0.604, "LDA": 0.603, "PBE0": 0.604, "ωB97M-V": 0.604, "Hartree–Fock": 0.605, "MP2": 0.604, "CCSD(T)": 0.604}, {"member": "In", "r²SCAN": 0.606, "LDA": 0.605, "PBE0": 0.606, "ωB97M-V": 0.606, "Hartree–Fock": 0.607, "MP2": 0.606, "CCSD(T)": 0.606}, {"member": "Sb", "r²SCAN": 0.61, "LDA": 0.609, "PBE0": 0.61, "ωB97M-V": 0.611, "Hartree–Fock": 0.612, "MP2": 0.611, "CCSD(T)": 0.611}, {"member": "Te", "r²SCAN": 0.613, "LDA": 0.611, "PBE0": 0.612, "ωB97M-V": 0.613, "Hartree–Fock": 0.614, "MP2": 0.613, "CCSD(T)": 0.613}, {"member": "I", "r²SCAN": 0.615, "LDA": 0.613, "PBE0": 0.615, "ωB97M-V": 0.615, "Hartree–Fock": 0.617, "MP2": 0.615, "CCSD(T)": 0.616}, {"member": "Xe", "r²SCAN": 0.617, "LDA": 0.615, "PBE0": 0.616, "ωB97M-V": 0.617, "Hartree–Fock": 0.619, "MP2": 0.617, "CCSD(T)": 0.618}, {"member": "Cs", "r²SCAN": 0.616, "LDA": 0.615, "PBE0": 0.616, "ωB97M-V": 0.617, "Hartree–Fock": 0.619, "MP2": 0.617, "CCSD(T)": 0.618}, {"member": "Ba", "r²SCAN": 0.615, "LDA": 0.613, "PBE0": 0.615, "ωB97M-V": 0.615, "Hartree–Fock": 0.617, "MP2": 0.616, "CCSD(T)": 0.616}, {"member": "La", "r²SCAN": 0.612, "LDA": 0.61, "PBE0": 0.612, "ωB97M-V": 0.612, "Hartree–Fock": 0.614, "MP2": 0.613, "CCSD(T)": 0.613}, {"member": "Lu", "r²SCAN": 0.616, "LDA": 0.614, "PBE0": 0.616, "ωB97M-V": 0.616, "Hartree–Fock": 0.616, "MP2": 0.615, "CCSD(T)": 0.615}, {"member": "Hf", "r²SCAN": 0.619, "LDA": 0.618, "PBE0": 0.619, "ωB97M-V": 0.619, "Hartree–Fock": 0.62, "MP2": 0.618, "CCSD(T)": 0.618}, {"member": "Ta", "r²SCAN": 0.622, "LDA": 0.621, "PBE0": 0.622, "ωB97M-V": 0.622, "Hartree–Fock": 0.623}, {"member": "W", "r²SCAN": 0.625, "LDA": 0.624, "PBE0": 0.625, "ωB97M-V": 0.625, "Hartree–Fock": 0.627}, {"member": "Re", "r²SCAN": 0.629, "LDA": 0.628, "PBE0": 0.629, "ωB97M-V": 0.629, "Hartree–Fock": 0.63, "MP2": 0.628, "CCSD(T)": 0.629}, {"member": "Os", "r²SCAN": 0.632, "LDA": 0.631, "PBE0": 0.632, "ωB97M-V": 0.633, "Hartree–Fock": 0.634, "MP2": 0.632, "CCSD(T)": 0.632}, {"member": "Ir", "r²SCAN": 0.636, "LDA": 0.635, "PBE0": 0.636, "ωB97M-V": 0.636, "Hartree–Fock": 0.637, "MP2": 0.635, "CCSD(T)": 0.636}, {"member": "Pt", "r²SCAN": 0.64, "LDA": 0.639, "PBE0": 0.64, "ωB97M-V": 0.64, "Hartree–Fock": 0.641, "MP2": 0.639, "CCSD(T)": 0.64}, {"member": "Au", "r²SCAN": 0.644, "LDA": 0.643, "PBE0": 0.644, "ωB97M-V": 0.644, "Hartree–Fock": 0.645, "MP2": 0.644, "CCSD(T)": 0.644}, {"member": "Hg", "r²SCAN": 0.648, "LDA": 0.647, "PBE0": 0.648, "ωB97M-V": 0.648, "Hartree–Fock": 0.649}, {"member": "Tl", "r²SCAN": 0.651, "LDA": 0.65, "PBE0": 0.651, "ωB97M-V": 0.651, "Hartree–Fock": 0.652}, {"member": "Pb", "r²SCAN": 0.654, "LDA": 0.653, "PBE0": 0.654, "ωB97M-V": 0.654, "Hartree–Fock": 0.655, "MP2": 0.654, "CCSD(T)": 0.655}, {"member": "Bi", "r²SCAN": 0.657, "LDA": 0.655, "PBE0": 0.657, "ωB97M-V": 0.657, "Hartree–Fock": 0.658, "MP2": 0.657, "CCSD(T)": 0.657}], "agreement": {"margin": 0.005, "all methods but Hartree–Fock": {"on_each_member's_sign": {"agree": 67, "disagree": 0}, "on_each_pair's_order": {"agree": 2135, "disagree": 0, "too_close_to_tell": 76}}, "all methods": {"on_each_member's_sign": {"agree": 67, "disagree": 0}, "on_each_pair's_order": {"agree": 2135, "disagree": 0, "too_close_to_tell": 76}}, "LDA against r²SCAN": {"on_each_member's_sign": {"agree": 67, "disagree": 0}, "on_each_pair's_order": {"agree": 2138, "disagree": 0, "too_close_to_tell": 73}, "mean_difference": -0.00116, "mean_absolute_difference_as_percent_of_the_mean_size": 0.2, "mean_absolute_difference_in_changes_between_members_as_percent_of_their_mean_size": 0.4}, "PBE0 against r²SCAN": {"on_each_member's_sign": {"agree": 67, "disagree": 0}, "on_each_pair's_order": {"agree": 2141, "disagree": 0, "too_close_to_tell": 70}, "mean_difference": -0.000134, "mean_absolute_difference_as_percent_of_the_mean_size": 0.0, "mean_absolute_difference_in_changes_between_members_as_percent_of_their_mean_size": 0.2}, "ωB97M-V against r²SCAN": {"on_each_member's_sign": {"agree": 67, "disagree": 0}, "on_each_pair's_order": {"agree": 2139, "disagree": 0, "too_close_to_tell": 72}, "mean_difference": 0.000104, "mean_absolute_difference_as_percent_of_the_mean_size": 0.0, "mean_absolute_difference_in_changes_between_members_as_percent_of_their_mean_size": 0.2}, "MP2 against r²SCAN": {"on_each_member's_sign": {"agree": 63, "disagree": 0}, "on_each_pair's_order": {"agree": 1887, "disagree": 0, "too_close_to_tell": 66}, "mean_difference": -4.76e-05, "mean_absolute_difference_as_percent_of_the_mean_size": 0.0, "mean_absolute_difference_in_changes_between_members_as_percent_of_their_mean_size": 0.3}, "CCSD(T) against r²SCAN": {"on_each_member's_sign": {"agree": 63, "disagree": 0}, "on_each_pair's_order": {"agree": 1887, "disagree": 0, "too_close_to_tell": 66}, "mean_difference": 0.000206, "mean_absolute_difference_as_percent_of_the_mean_size": 0.1, "mean_absolute_difference_in_changes_between_members_as_percent_of_their_mean_size": 0.4}, "Hartree–Fock against r²SCAN": {"on_each_member's_sign": {"agree": 67, "disagree": 0}, "on_each_pair's_order": {"agree": 2139, "disagree": 0, "too_close_to_tell": 72}, "mean_difference": 0.00104, "mean_absolute_difference_as_percent_of_the_mean_size": 0.2, "mean_absolute_difference_in_changes_between_members_as_percent_of_their_mean_size": 0.4}}}]}